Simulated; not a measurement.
{"formula": "K2TlAsF6", "space_group": "P1", "property": "band gap", "method": {"name": "HSE06, without phonons or spin–orbit coupling, but for the values that name the coupling", "program": "dft", "known_error": "In our tests on ten halides of Tl or Pb, HSE06 without spin–orbit coupling missed the measured gap by 0.3 eV on average, either way."}, "notes": ["The change that spin–orbit coupling makes to the gap is from HSE06 made self-consistent with it.", "In our tests on five halides of Tl or Pb, HSE06's gap with the coupling was 0.4 to 1.0 eV narrower than the measured one.", "Coordinates of k are in the reciprocal axes of the conventional cell."], "caution": "The crystal's structure or ground state is in some doubt; see the notes after the results.", "structure": {"cell": {"a": 6.003, "b": 6.245, "c": 6.24, "alpha": 66.31, "beta": 89.42, "gamma": 64.98}, "sites": [["K", "1a", 0, 0, 0], ["K", "1a", 0.4433, 0.0232, 0.4697], ["Tl", "1a", 0.7383, 0.5326, 0.2168], ["As", "1a", 0.2048, 0.5211, 0.7158], ["F", "1a", 0.0808, 0.3168, 0.611], ["F", "1a", 0.1646, 0.3205, 0.0437], ["F", "1a", 0.3232, 0.6367, 0.4169], ["F", "1a", 0.3884, 0.6483, 0.8454], ["F", "1a", 0.4962, 0.2329, 0.7989], ["F", "1a", 0.8124, 0.1068, 0.3416]], "relaxed_in": "r²SCAN", "starting_structure": "a calculated one from the Alexandria database"}, "values": {"band_gap_eV": 5.19, "gap_type": "indirect", "valence_top_at": "Γ", "conduction_bottom_at": "zone-boundary point k = (0.5, 0, −0.5)", "least_direct_gap_eV": 5.45, "least_direct_gap_at": "zone-boundary point k = (0, 0.5, 0)", "band_gap_with_spin_orbit_eV": 5.04, "least_direct_gap_with_spin_orbit_eV": 5.28}, "ground_state": {"method": "r²SCAN", "program": "dft", "energy_above_hull_meV_per_atom": 63, "band_gap_eV": 4.46, "band_gap_with_spin_orbit_eV": 4.29, "magnetic_order": "none"}, "notes_on_the_results": {"notes": ["The remaining notes are on the crystal's structure and ground state.", "The crystal's relaxation moved far from the starting structure."]}, "run_times": {"this_property": ["HSE06 single point with band energies, 2 runs (10 atoms, 3×3×3 k-mesh): 8 s (bands at 3 k-points) and 12 s (bands at 5 k-points) on 16 vCPUs.", "HSE06+SOC single point with band energies (10 atoms, 3×3×3 k-mesh, bands at 3 k-points): 2.6 min on 16 vCPUs (Intel Xeon).", "Together these used 47 vCPU-minutes."]}}